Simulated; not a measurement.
{"formula": "Ba3NI3", "space_group": "C2/m", "property": "electric field gradients and quadrupole couplings", "method": {"name": "r²SCAN+rVV10", "program": "dft", "known_error": "In our tests on 74 crystals, 83 quadrupole couplings of various elements lay typically 10% from the measured ones, and within 25% four times in five, though small ones can be far off."}, "notes": ["The gradients are for atoms at rest. Vzz is the tensor's principal value of largest size. A coupling is the size of eQVzz/h, for the isotope's tabulated quadrupole moment Q (Stone, IAEA, INDC(NDS)-0833, 2021). A site's number counts its element's sites in the structure's order.", "Spin–orbit coupling is left out, which can move the gradients at and beside I. In our tests it moved some heavy elements' by next to nothing, and Bi's in Bi₂Se₃ by over half.", "The remaining notes are on the crystal's structure and ground state.", "The gap in r²SCAN+rVV10 is typically 20 to 30% too narrow, by our tests."], "values": {"sites": {"Ba1": {"Vzz_1e21_V_per_m2": 21.9, "asymmetry": 0.31, "isotope": "137Ba", "quadrupole_coupling_size_MHz": 125, "highest_NQR_line_MHz": 63.6}, "Ba2": {"Vzz_1e21_V_per_m2": -16.3, "asymmetry": 0.16, "isotope": "137Ba", "quadrupole_coupling_size_MHz": 93.1, "highest_NQR_line_MHz": 46.7}, "N": {"Vzz_1e21_V_per_m2": 1.5, "asymmetry": 0.18, "isotope": "14N", "quadrupole_coupling_size_MHz": 0.741, "highest_NQR_line_MHz": 0.588}, "I1": {"Vzz_1e21_V_per_m2": 5.09, "asymmetry": 0.26, "Vzz_axis": "towards a neighbouring Ba", "isotope": "127I", "quadrupole_coupling_size_MHz": 84.7, "highest_NQR_line_MHz": 25.1}, "I2": {"Vzz_1e21_V_per_m2": 6.9, "asymmetry": 0.41, "Vzz_axis": "at 60° to its shortest bond (to Ba)", "isotope": "127I", "quadrupole_coupling_size_MHz": 115, "highest_NQR_line_MHz": 33.4}, "I3": {"Vzz_1e21_V_per_m2": -6.69, "asymmetry": 0.56, "Vzz_axis": "towards a neighbouring I", "isotope": "127I", "quadrupole_coupling_size_MHz": 111, "highest_NQR_line_MHz": 31.6}}}, "structure": {"cell": {"a": 9.543, "b": 14.145, "c": 8.577, "beta": 103.51}, "sites": [["Ba", "4i", 0.1024, 0, 0.3455], ["Ba", "8j", 0.2136, 0.3609, 0.2244], ["N", "4i", 0.1661, 0, 0.6529], ["I", "4g", 0, 0.1662, 0], ["I", "4h", 0, 0.2619, 0.5], ["I", "4i", 0.3879, 0, 0.1542]], "relaxed_in": "r²SCAN+rVV10", "starting_structure": "a calculated one from the Open Quantum Materials Database"}, "ground_state": {"method": "r²SCAN+rVV10", "program": "dft", "energy_above_hull_meV_per_atom": 0, "magnetic_order": "none"}, "notes_on_the_results": {"notes": ["By Löwdin's projections, I1's p orbital along the axis of Vzz holds 1.77 electrons, and the two across it 1.80 each on average; I2's p orbital along the axis of Vzz holds 1.78 electrons, and the two across it 1.80 each on average; I3's p orbital along the axis of Vzz holds 1.79 electrons, and the two across it 1.79 each on average. These counts move charge from anions to cations, so they compare only between sites with like neighbours, and to about 0.03 electron. In our tests an imbalance of under 0.2 electron followed the gradient poorly."]}, "run_times": {"this_property": ["r²SCAN+rVV10 single point with electric field gradients (14 atoms, 84 k-points): 25 s on 16 vCPUs (Intel Xeon).", "r²SCAN+rVV10 single point (14 atoms, 84 k-points): 41 s on 16 vCPUs (Intel Xeon).", "Together these used 18 vCPU-minutes."]}}